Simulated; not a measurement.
{"formula": "Sc4Ir3Ga", "space_group": "P4/mmm", "property": "magnetic ground state among collinear orders", "method": {"name": "r²SCAN", "program": "dft", "known_error": "On metals with no moment on V to Ni or in an f shell in our tests, it told rightly whether a magnet has a net moment or is an antiferromagnet in 4 of 7, gave moments to 7 of 18 that have no magnetic order, and made weak magnets' moments several times too large. Its competing phases and elements may have used any of our builds. Put on one zero, their energies agreed within 0.13 meV per atom in nine of ten, but about one magnetic run in fifty ended in another state."}, "notes": ["The moments are spins alone, and a site's is that within a sphere whose radius is about 0.4 of its atom's shortest bond.", "A label such as Ir1 counts that element's sites, in the structure's order.", "The values with spin–orbit coupling rest on a further run, with no atom moved and the spins started along c. All the others leave it out.", "The polarisation is averaged over about 0.1 eV."], "caution": "Some of these results are doubtful; see the notes after them.", "structure": {"cell": {"a": 4.602, "c": 6.436}, "sites": [["Sc", "4i", 0, 0.5, 0.2455], ["Ir", "1a", 0, 0, 0], ["Ir", "1b", 0, 0, 0.5], ["Ir", "1c", 0.5, 0.5, 0], ["Ga", "1d", 0.5, 0.5, 0.5]], "relaxed_in": "r²SCAN", "starting_structure": "a calculated one from the Alexandria database"}, "values": {"magnetic_order": "ferromagnetic", "kind_of_order_is_decided_in_this_method": false, "net_moment_μB_per_formula_unit": 0.18, "magnetisation_T": 0.015, "site_moments_μB": {"Ir1": 0.13, "Ir3": 0.14}, "spin_polarisation_at_fermi_level_percent": 22, "with_spin_orbit": {"sizes_of_spin_moments_μB": {"Ir": {"from": 0.01, "to": 0.15}}, "net_spin_moment_μB_per_formula_unit": 0.21}, "without_it_on_the_same_k_points": {"sizes_of_spin_moments_μB": {"Ir": {"from": 0.02, "to": 0.18}}, "net_spin_moment_μB_per_formula_unit": 0.25}, "list_of_orders": [{"order": "parallel spins", "energy_meV_per_magnetic_atom": 0}, {"order": "no moments", "energy_meV_per_magnetic_atom": 1.3}]}, "ground_state": {"method": "r²SCAN", "program": "dft", "energy_above_hull_meV_per_atom": 27}, "notes_on_the_results": {"notes": ["By their coarse meshes of k-points, the list's energies can be several meV off.", "The magnetic order is undecided, since the lowest states are too close to rank with confidence. The values are for one of them. DFT often gives a metal weak moments that the real one lacks, so this one's may not be real.", "No state is clearly lower than this one, of those found from seven collinear starts. The list's distances and energies, per magnetic atom, are from rougher runs with fewer k-points, on the structure relaxed from parallel spins. With the two compared states relaxed and with the full k-points, the best other state lies 1.3 meV per magnetic atom higher. One rougher run, whose opposed spins are slight within the atomic spheres, ended 0.2 meV per magnetic atom above parallel spins, and isn't counted among the other states. The atoms that count as magnetic here are 2/3 of the Ir.", "Its states at the Fermi level have no value with spin–orbit coupling, since the ground state and the further runs with it and without it don't all have the same net moment, which may or may not be the coupling's doing."]}}